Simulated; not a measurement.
{"formula": "PbUO4", "space_group": "Pbcm", "property": "band gap", "method": {"name": "HSE06, without phonons or spin–orbit coupling, but for the values that name the coupling", "program": "dft", "known_error": "In our three tests on gaps that end in an empty f level, HSE06 without spin–orbit coupling lay 0 to 1.1 eV above the measured optical gap."}, "notes": ["The change that spin–orbit coupling makes to the gap is from HSE06 made self-consistent with it.", "Coordinates of k are in the reciprocal axes of the conventional cell."], "structure": {"cell": {"a": 5.586, "b": 7.98, "c": 8.248}, "sites": [["Pb", "4d", 0.4947, 0.2049, 0.25], ["U", "4a", 0, 0, 0], ["O", "4c", 0.8425, 0.25, 0], ["O", "4d", 0.1357, 0.0395, 0.25], ["O", "8e", 0.2963, 0.0863, 0.5782]], "relaxed_in": "r²SCAN", "starting_structure": "a calculated one from the Materials Project"}, "values": {"band_gap_eV": 3.14, "gap_type": "indirect", "valence_top_at": "zone-boundary point k = (0.5, 0, 0)", "conduction_bottom_at": "Γ", "least_direct_gap_eV": 3.17, "least_direct_gap_at": "zone-boundary point k = (0.5, 0, 0)", "band_gap_with_spin_orbit_eV": 2.77, "least_direct_gap_with_spin_orbit_eV": 2.83}, "ground_state": {"method": "r²SCAN", "program": "dft", "energy_above_hull_meV_per_atom": 0, "band_gap_eV": 1.69, "band_gap_with_spin_orbit_eV": 1.38, "magnetic_order": "none"}, "run_times": {"this_property": ["HSE06 single point with band energies, 2 runs (24 atoms): 66 s (12 k-points, bands at 1 k-point) and 4.2 min (36 k-points, bands at 6 k-points) on 16 vCPUs (AMD EPYC).", "HSE06+SOC single point with band energies (24 atoms, 12 k-points, bands at 1 k-point): 6.7 min on 32 vCPUs (AMD EPYC).", "Together these used 5.0 vCPU-hours."]}}